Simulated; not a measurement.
{"formula": "ErCl3", "space_group": "C2/m", "property": "relaxed structure and ground state", "method": {"name": "rev-vdW-DF2", "program": "VASP 6.6.1", "in_general": "The crystal is relaxed with density functional theory in VASP, a plane-wave PAW code, using rev-vdW-DF2, a nonlocal van der Waals functional, with spin. DFT starts from a learned potential's guess (PET-MAD or PET-OMat) where that lies near the starting structure, and from the starting structure too where the guess goes far. A few collinear magnetic orders are tried wherever a moment survives, and the relaxation keeps the starting symmetry unless such an order lowers it. All this is at 0 K, for perfectly ordered crystals, without zero-point energy, spin–orbit coupling or a Hubbard U. VASP gives the energies, forces and stresses, and our own optimiser moves the atoms and the cell, with the stress corrected for the finite cutoff.", "caveats": ["Holding 4f in the core can leave false steps in formation energy against La and Lu, which keep it in the valence. We haven't measured them in rev-vdW-DF2. A frozen 4f shell overstates the lanthanides' contraction. In our r²SCAN tests against measured cells, insulators' volumes were typically 2% too large with Pr or Nd and 1 to 2% too small with Dy to Tm, against 0.5% too large with Y, La or Lu.", "Our PAW files hold the 4f electrons of Er in the core, as those of a trivalent ion, so its 4f moments and levels are left out unless a method treats that shell by name."]}, "notes": ["Er is calculated as trivalent, with its 4f electrons held in the core, so their moment and levels are left out.", "Holding 4f in the core can leave false steps in formation energy against La and Lu, which keep it in the valence. We haven't measured them in rev-vdW-DF2. A frozen 4f shell overstates the lanthanides' contraction. In our r²SCAN tests against measured cells, insulators' volumes were typically 2% too large with Pr or Nd and 1 to 2% too small with Dy to Tm, against 0.5% too large with Y, La or Lu."], "structure": {"cell": {"a": 6.76, "b": 11.666, "c": 6.356, "beta": 110.71}, "sites": [["Er", "4g", 0, 0.1663, 0], ["Cl", "4i", 0.2209, 0, 0.2511], ["Cl", "8j", 0.2413, 0.1777, 0.7565]], "relaxed_in": "rev-vdW-DF2", "starting_structure": "a measured one from the Crystallography Open Database", "before_relaxation": {"space_group": "C2/m", "cell": {"a": 6.804, "b": 11.746, "c": 6.319, "beta": 110.85}, "sites": [["Er", "4g", 0, 0.1662, 0], ["Cl", "4i", 0.2199, 0, 0.2475], ["Cl", "8j", 0.2411, 0.1776, 0.7537]]}}, "values": {"volume_Å3_per_atom": 29.3, "density_g_per_cm3": 3.88, "formation_energy_eV_per_atom": -2.46, "band_gap_eV": 4.63, "least_direct_gap_eV": 4.71, "magnetic_order_without_4f_moments": "none"}, "measured": ["Measured at an unlisted temperature: a = 6.804 Å, b = 11.746 Å, c = 6.319 Å and β = 110.85° (European Physical Journal B, 2000; COD 6000034). The relaxed volume is 0.7% smaller. In the measured cell, the relaxed fractional coordinates put every atom within 0.03 Å of its measured place."], "notes_on_the_results": {"notes": ["Relaxed ErCl₃: space group C2/m, 8 atoms in the primitive cell, 29.30 Å³ per atom, 3.88 g/cm³", "Neighbours: Er has 6 Cl at 2.62 Å [ErCl₆ octahedron, angles 84 to 93°]. Cl1 has 2 Er at 2.62 Å (96° apart). Cl2 has 2 Er at 2.62 Å (96° apart). The shortest Er–Er distance is 3.88 Å.", "The strongest bonds, judged by their lengths, form layers, and the shortest contact between those is Cl–Cl at 3.71 Å.", "DFT ends in this structure both from the starting structure and from a learned potential's guess.", "Formation energy: −2.460 eV per atom, from hcp Er (space group P6_3/mmc) and Cl₂ molecules.", "Magnetism: no moments survive from a start with parallel spins. Er's 4f moment is left out, since its 4f electrons are held in the core.", "Band gap (rev-vdW-DF2): 4.63 eV, indirect, from Γ to the zone-boundary point k = (0, 1, 0). The least direct gap is 4.71 eV, at the zone-boundary point k = (0, 1, 0). Here k is in the reciprocal axes of the conventional cell."]}, "run_times": {"this_calculation": ["VASP, rev-vdW-DF2 single point, 2 runs (8 atoms, 3×3×3 k-mesh, spin-polarised, light settings): 39 to 42 s each on 16 vCPUs.", "The learned potential PET-OMat, finite-difference Hessian to precondition DFT's relaxation, 4 runs (8 atoms): 7 to 12 s each on 4 vCPUs (AMD EPYC), summing to 38 s.", "VASP, rev-vdW-DF2 relaxation, 4 runs (8 atoms): from 1.9 min (3×3×3 k-mesh, 3 steps) to 7.0 min (3×3×3 k-mesh, 9 steps) on 16 vCPUs, summing to 17 min.", "VASP, rev-vdW-DF2 single point with band energies (8 atoms, 36 k-points, bands at 108 k-points): 2.0 min on 16 vCPUs (Intel Xeon).", "Together these used 5.5 vCPU-hours."]}}